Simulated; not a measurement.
{"series": "the reactions of one O vacancy (at O130, a vacancy of O) in a stack of amorphous SiO₂ on monolayer MoS₂, by the reagent", "what_changes": "the reagent", "about": "These values are gathered from the members' own records, and the series may have further members that aren't given here. A pair of members is compared in the methods that have both. The methods disagree on it if two put it in opposite orders, each by more than any stated margin, and it's otherwise too close to tell if one is within that margin. Signs are counted likewise. A percentage is null where the mean size is within the margin. Agreement between methods doesn't show that they're right.", "quantities": [{"quantity": "the barrier from the start, in eV", "methods_and_checks": [{"for": ["H that leaves"], "about": "Plane-wave PAW DFT, with waves that fade out about a cutoff of 510 eV and end at 561, the one k-point (¼, ¼, ¼) and 0.01 eV of Gaussian smearing. A learned potential proposed each route, and r²SCAN and HSE06 each relaxed its ends and its elastic band, unless a member's note says otherwise. The other hybrids are single points on HSE06's path, and the other functionals on r²SCAN's. Each member has its own lowest route, so the partner atoms can differ, as well as what the series changes. A route has a start and an end. Each is this route's own local minimum, with the reactants or the products side by side, and their lowest form can lie well under it. In this stack r²SCAN has rVV10 and HSE06 has D3(BJ), and the others have no dispersion. Against 10 measured activation energies of H₂'s reaction with dangling bonds and of the H's loss, with zero-point terms, HSE06 was 0.35 eV off on average (16% of their size). That missed our marks, but beat predicting no change between like cases. The others' mean misses were: HISS 0.36 eV (17%), r²SCAN 0.39 eV (18%). At the Si and Ge of a channel, its barriers counted from H₂ in the gas were on average 0.33 eV too low (21%), and its energies to free an H atom 0.48 eV too high (18%). Some of the measured barriers count from H₂ dissolved in the oxide, which could move that first error by 0.1 eV (6%) either way. Those are all in Si, SiGe, SiC or SiO₂, and no other material's, passivant's or step's energy was checked."}, {"for": ["H₂", "H₂O", "an H atom"], "about": "Plane-wave PAW DFT, with waves that fade out about a cutoff of 510 eV and end at 561, the one k-point (¼, ¼, ¼) and 0.01 eV of Gaussian smearing. A learned potential proposed each route, and r²SCAN and HSE06 each relaxed its ends and its elastic band, unless a member's note says otherwise. The other hybrids are single points on HSE06's path, and the other functionals on r²SCAN's. Each member has its own lowest route, so the partner atoms can differ, as well as what the series changes. A route has a start and an end. Each is this route's own local minimum, with the reactants or the products side by side, and their lowest form can lie well under it. A site alone was relaxed once from the clean stack's structure, with no search for lower forms. In this stack r²SCAN has rVV10 and HSE06 has D3(BJ), and the others have no dispersion. Against 10 measured activation energies of H₂'s reaction with dangling bonds and of the H's loss, with zero-point terms, HSE06 was 0.35 eV off on average (16% of their size). That missed our marks, but beat predicting no change between like cases. The others' mean misses were: HISS 0.36 eV (17%), r²SCAN 0.39 eV (18%). At the Si and Ge of a channel, its barriers counted from H₂ in the gas were on average 0.33 eV too low (21%), and its energies to free an H atom 0.48 eV too high (18%). Some of the measured barriers count from H₂ dissolved in the oxide, which could move that first error by 0.1 eV (6%) either way. Those are all in Si, SiGe, SiC or SiO₂, and no other material's, passivant's or step's energy was checked."}], "members": [{"member": "H that leaves", "note": "The step is Si–H–Si → Si–Si + H on a nearby anion, in a cell of charge +1. In r²SCAN another route's end, with the products placed otherwise, lies 0.07 eV under this one's, so the barrier from there is that much higher.", "HSE06": 2.05, "HISS": 2.26, "r²SCAN": 2.08}, {"member": "H₂", "note": "The step is Si–Si + H₂ → Si–H + H–Si. In HSE06 and r²SCAN an atom over 5 Å away moves by over 0.4 Å between the ends, so the energies may include a change in the stack itself.", "HSE06": 2.69, "HISS": 2.87, "r²SCAN": 2.6, "RPBE": 2.81}, {"member": "H₂O", "note": "The step is Si–Si + H₂O → Si–OH + H–Si. In HSE06 and r²SCAN an atom over 5 Å away moves by over 0.4 Å between the ends, so the energies may include a change in the stack itself. In r²SCAN another route's start, with the reactants placed otherwise, lies 0.06 eV under this one's, so the barrier from there is that much higher. In r²SCAN another route's end, with the products placed otherwise, lies 0.06 eV under this one's, so the barrier from there is that much higher.", "HSE06": 2.23, "HISS": 2.39, "r²SCAN": 2.06, "RPBE": 2.33}, {"member": "an H atom", "note": "The step is Si–Si + a free H atom → Si• + H–Si, or a bridge of H. In HSE06 and r²SCAN an atom over 5 Å away moves by over 0.4 Å between the ends, so the energies may include a change in the stack itself. In HSE06 the start lies under 0.03 eV below the top, and so is hardly a minimum. In r²SCAN the start reacted as it relaxed, so it was relaxed again with Si80–H184 held apart, at about a learned potential's distance. It is no minimum, and energies that count from it depend on that distance. In r²SCAN the program warned that the band's barrier is doubtful. In r²SCAN no point of the path is higher than its start, which stands for the top.", "HSE06": 0.0, "HISS": 0.01, "LC-ωPBE": 0.01, "r²SCAN": 0.0, "RPBE": 0.0}], "agreement": {"margin": 0.05, "all methods": {"on_each_member's_sign": {"agree": 3, "disagree": 0, "too_close_to_tell": 1}, "on_each_pair's_order": {"agree": 5, "disagree": 0, "too_close_to_tell": 1}}, "HISS against HSE06": {"on_each_member's_sign": {"agree": 3, "disagree": 0, "too_close_to_tell": 1}, "on_each_pair's_order": {"agree": 6, "disagree": 0}, "mean_difference": 0.14, "mean_absolute_difference_as_percent_of_the_mean_size": 8.0, "mean_absolute_difference_in_changes_between_members_as_percent_of_their_mean_size": 7.5}, "r²SCAN against HSE06": {"on_each_member's_sign": {"agree": 3, "disagree": 0, "too_close_to_tell": 1}, "on_each_pair's_order": {"agree": 5, "disagree": 0, "too_close_to_tell": 1}, "mean_difference": -0.0575, "mean_absolute_difference_as_percent_of_the_mean_size": 4.2, "mean_absolute_difference_in_changes_between_members_as_percent_of_their_mean_size": 8.4}, "RPBE against HSE06": {"on_each_member's_sign": {"agree": 2, "disagree": 0, "too_close_to_tell": 1}, "on_each_pair's_order": {"agree": 3, "disagree": 0}, "mean_difference": 0.0733, "mean_absolute_difference_as_percent_of_the_mean_size": 4.5, "mean_absolute_difference_in_changes_between_members_as_percent_of_their_mean_size": 4.5}}}, {"quantity": "the reverse barrier, in eV", "methods_and_checks": [{"for": ["H that leaves"], "about": "Plane-wave PAW DFT, with waves that fade out about a cutoff of 510 eV and end at 561, the one k-point (¼, ¼, ¼) and 0.01 eV of Gaussian smearing. A learned potential proposed each route, and r²SCAN and HSE06 each relaxed its ends and its elastic band, unless a member's note says otherwise. The other hybrids are single points on HSE06's path, and the other functionals on r²SCAN's. Each member has its own lowest route, so the partner atoms can differ, as well as what the series changes. A route has a start and an end. Each is this route's own local minimum, with the reactants or the products side by side, and their lowest form can lie well under it. In this stack r²SCAN has rVV10 and HSE06 has D3(BJ), and the others have no dispersion. Against 10 measured activation energies of H₂'s reaction with dangling bonds and of the H's loss, with zero-point terms, HSE06 was 0.35 eV off on average (16% of their size). That missed our marks, but beat predicting no change between like cases. The others' mean misses were: HISS 0.36 eV (17%), r²SCAN 0.39 eV (18%). At the Si and Ge of a channel, its barriers counted from H₂ in the gas were on average 0.33 eV too low (21%), and its energies to free an H atom 0.48 eV too high (18%). Some of the measured barriers count from H₂ dissolved in the oxide, which could move that first error by 0.1 eV (6%) either way. Those are all in Si, SiGe, SiC or SiO₂, and no other material's, passivant's or step's energy was checked."}, {"for": ["H₂", "H₂O", "an H atom"], "about": "Plane-wave PAW DFT, with waves that fade out about a cutoff of 510 eV and end at 561, the one k-point (¼, ¼, ¼) and 0.01 eV of Gaussian smearing. A learned potential proposed each route, and r²SCAN and HSE06 each relaxed its ends and its elastic band, unless a member's note says otherwise. The other hybrids are single points on HSE06's path, and the other functionals on r²SCAN's. Each member has its own lowest route, so the partner atoms can differ, as well as what the series changes. A route has a start and an end. Each is this route's own local minimum, with the reactants or the products side by side, and their lowest form can lie well under it. A site alone was relaxed once from the clean stack's structure, with no search for lower forms. In this stack r²SCAN has rVV10 and HSE06 has D3(BJ), and the others have no dispersion. Against 10 measured activation energies of H₂'s reaction with dangling bonds and of the H's loss, with zero-point terms, HSE06 was 0.35 eV off on average (16% of their size). That missed our marks, but beat predicting no change between like cases. The others' mean misses were: HISS 0.36 eV (17%), r²SCAN 0.39 eV (18%). At the Si and Ge of a channel, its barriers counted from H₂ in the gas were on average 0.33 eV too low (21%), and its energies to free an H atom 0.48 eV too high (18%). Some of the measured barriers count from H₂ dissolved in the oxide, which could move that first error by 0.1 eV (6%) either way. Those are all in Si, SiGe, SiC or SiO₂, and no other material's, passivant's or step's energy was checked."}], "members": [{"member": "H that leaves", "note": "The step is Si–H–Si → Si–Si + H on a nearby anion, in a cell of charge +1. In r²SCAN another route's end, with the products placed otherwise, lies 0.07 eV under this one's, so the barrier from there is that much higher.", "HSE06": 1.63, "HISS": 1.74, "r²SCAN": 1.5}, {"member": "H₂", "note": "The step is Si–Si + H₂ → Si–H + H–Si. In HSE06 and r²SCAN an atom over 5 Å away moves by over 0.4 Å between the ends, so the energies may include a change in the stack itself.", "HSE06": 2.83, "HISS": 3.13, "r²SCAN": 2.76, "RPBE": 2.81}, {"member": "H₂O", "note": "The step is Si–Si + H₂O → Si–OH + H–Si. In HSE06 and r²SCAN an atom over 5 Å away moves by over 0.4 Å between the ends, so the energies may include a change in the stack itself. In r²SCAN another route's start, with the reactants placed otherwise, lies 0.06 eV under this one's, so the barrier from there is that much higher. In r²SCAN another route's end, with the products placed otherwise, lies 0.06 eV under this one's, so the barrier from there is that much higher.", "HSE06": 2.76, "HISS": 3.13, "r²SCAN": 2.74, "RPBE": 2.68}, {"member": "an H atom", "note": "The step is Si–Si + a free H atom → Si• + H–Si, or a bridge of H. In HSE06 and r²SCAN an atom over 5 Å away moves by over 0.4 Å between the ends, so the energies may include a change in the stack itself. In HSE06 the start lies under 0.03 eV below the top, and so is hardly a minimum. In r²SCAN the start reacted as it relaxed, so it was relaxed again with Si80–H184 held apart, at about a learned potential's distance. It is no minimum, and energies that count from it depend on that distance. In r²SCAN the program warned that the band's barrier is doubtful. In r²SCAN no point of the path is higher than its start, which stands for the top.", "HSE06": 0.77, "HISS": 0.84, "LC-ωPBE": 0.8, "r²SCAN": 0.79, "RPBE": 0.94}], "agreement": {"margin": 0.05, "all methods": {"on_each_member's_sign": {"agree": 4, "disagree": 0}, "on_each_pair's_order": {"agree": 5, "disagree": 0, "too_close_to_tell": 1}}, "HISS against HSE06": {"on_each_member's_sign": {"agree": 4, "disagree": 0}, "on_each_pair's_order": {"agree": 5, "disagree": 0, "too_close_to_tell": 1}, "mean_difference": 0.212, "mean_absolute_difference_as_percent_of_the_mean_size": 10.6, "mean_absolute_difference_in_changes_between_members_as_percent_of_their_mean_size": 14.9}, "r²SCAN against HSE06": {"on_each_member's_sign": {"agree": 4, "disagree": 0}, "on_each_pair's_order": {"agree": 5, "disagree": 0, "too_close_to_tell": 1}, "mean_difference": -0.05, "mean_absolute_difference_as_percent_of_the_mean_size": 3.0, "mean_absolute_difference_in_changes_between_members_as_percent_of_their_mean_size": 6.8}, "RPBE against HSE06": {"on_each_member's_sign": {"agree": 3, "disagree": 0}, "on_each_pair's_order": {"agree": 3, "disagree": 0}, "mean_difference": 0.0233, "mean_absolute_difference_as_percent_of_the_mean_size": 4.2, "mean_absolute_difference_in_changes_between_members_as_percent_of_their_mean_size": 12.1}}}, {"quantity": "the reaction energy, in eV", "methods_and_checks": [{"for": ["H that leaves"], "about": "Plane-wave PAW DFT, with waves that fade out about a cutoff of 510 eV and end at 561, the one k-point (¼, ¼, ¼) and 0.01 eV of Gaussian smearing. A learned potential proposed each route, and r²SCAN and HSE06 each relaxed its ends and its elastic band, unless a member's note says otherwise. The other hybrids are single points on HSE06's path, and the other functionals on r²SCAN's. Each member has its own lowest route, so the partner atoms can differ, as well as what the series changes. A route has a start and an end. Each is this route's own local minimum, with the reactants or the products side by side, and their lowest form can lie well under it. In this stack r²SCAN has rVV10 and HSE06 has D3(BJ), and the others have no dispersion. Against 10 measured activation energies of H₂'s reaction with dangling bonds and of the H's loss, with zero-point terms, HSE06 was 0.35 eV off on average (16% of their size). That missed our marks, but beat predicting no change between like cases. The others' mean misses were: HISS 0.36 eV (17%), r²SCAN 0.39 eV (18%). At the Si and Ge of a channel, its barriers counted from H₂ in the gas were on average 0.33 eV too low (21%), and its energies to free an H atom 0.48 eV too high (18%). Some of the measured barriers count from H₂ dissolved in the oxide, which could move that first error by 0.1 eV (6%) either way. Those are all in Si, SiGe, SiC or SiO₂, and no other material's, passivant's or step's energy was checked."}, {"for": ["H₂", "H₂O", "an H atom"], "about": "Plane-wave PAW DFT, with waves that fade out about a cutoff of 510 eV and end at 561, the one k-point (¼, ¼, ¼) and 0.01 eV of Gaussian smearing. A learned potential proposed each route, and r²SCAN and HSE06 each relaxed its ends and its elastic band, unless a member's note says otherwise. The other hybrids are single points on HSE06's path, and the other functionals on r²SCAN's. Each member has its own lowest route, so the partner atoms can differ, as well as what the series changes. A route has a start and an end. Each is this route's own local minimum, with the reactants or the products side by side, and their lowest form can lie well under it. A site alone was relaxed once from the clean stack's structure, with no search for lower forms. In this stack r²SCAN has rVV10 and HSE06 has D3(BJ), and the others have no dispersion. Against 10 measured activation energies of H₂'s reaction with dangling bonds and of the H's loss, with zero-point terms, HSE06 was 0.35 eV off on average (16% of their size). That missed our marks, but beat predicting no change between like cases. The others' mean misses were: HISS 0.36 eV (17%), r²SCAN 0.39 eV (18%). At the Si and Ge of a channel, its barriers counted from H₂ in the gas were on average 0.33 eV too low (21%), and its energies to free an H atom 0.48 eV too high (18%). Some of the measured barriers count from H₂ dissolved in the oxide, which could move that first error by 0.1 eV (6%) either way. Those are all in Si, SiGe, SiC or SiO₂, and no other material's, passivant's or step's energy was checked."}], "members": [{"member": "H that leaves", "note": "The step is Si–H–Si → Si–Si + H on a nearby anion, in a cell of charge +1. In r²SCAN another route's end, with the products placed otherwise, lies 0.07 eV under this one's, so the barrier from there is that much higher.", "HSE06": 0.42, "HISS": 0.52, "r²SCAN": 0.57}, {"member": "H₂", "note": "The step is Si–Si + H₂ → Si–H + H–Si. In HSE06 and r²SCAN an atom over 5 Å away moves by over 0.4 Å between the ends, so the energies may include a change in the stack itself.", "HSE06": -0.14, "HISS": -0.26, "r²SCAN": -0.16, "RPBE": -0.01}, {"member": "H₂O", "note": "The step is Si–Si + H₂O → Si–OH + H–Si. In HSE06 and r²SCAN an atom over 5 Å away moves by over 0.4 Å between the ends, so the energies may include a change in the stack itself. In r²SCAN another route's start, with the reactants placed otherwise, lies 0.06 eV under this one's, so the barrier from there is that much higher. In r²SCAN another route's end, with the products placed otherwise, lies 0.06 eV under this one's, so the barrier from there is that much higher.", "HSE06": -0.53, "HISS": -0.74, "r²SCAN": -0.67, "RPBE": -0.35}, {"member": "an H atom", "note": "The step is Si–Si + a free H atom → Si• + H–Si, or a bridge of H. In HSE06 and r²SCAN an atom over 5 Å away moves by over 0.4 Å between the ends, so the energies may include a change in the stack itself. In HSE06 the start lies under 0.03 eV below the top, and so is hardly a minimum. In r²SCAN the start reacted as it relaxed, so it was relaxed again with Si80–H184 held apart, at about a learned potential's distance. It is no minimum, and energies that count from it depend on that distance. In r²SCAN the program warned that the band's barrier is doubtful. In r²SCAN no point of the path is higher than its start, which stands for the top.", "HSE06": -0.76, "HISS": -0.83, "LC-ωPBE": -0.79, "r²SCAN": -0.79, "RPBE": -0.94}], "agreement": {"margin": 0.05, "all methods": {"on_each_member's_sign": {"agree": 3, "disagree": 0, "too_close_to_tell": 1}, "on_each_pair's_order": {"agree": 6, "disagree": 0}}, "HISS against HSE06": {"on_each_member's_sign": {"agree": 4, "disagree": 0}, "on_each_pair's_order": {"agree": 6, "disagree": 0}, "mean_difference": -0.075, "mean_absolute_difference_as_percent_of_the_mean_size": 27.0, "mean_absolute_difference_in_changes_between_members_as_percent_of_their_mean_size": 24.9}, "r²SCAN against HSE06": {"on_each_member's_sign": {"agree": 4, "disagree": 0}, "on_each_pair's_order": {"agree": 6, "disagree": 0}, "mean_difference": -0.01, "mean_absolute_difference_as_percent_of_the_mean_size": 18.4, "mean_absolute_difference_in_changes_between_members_as_percent_of_their_mean_size": 22.4}, "RPBE against HSE06": {"on_each_member's_sign": {"agree": 2, "disagree": 0, "too_close_to_tell": 1}, "on_each_pair's_order": {"agree": 3, "disagree": 0}, "mean_difference": 0.0433, "mean_absolute_difference_as_percent_of_the_mean_size": 34.3, "mean_absolute_difference_in_changes_between_members_as_percent_of_their_mean_size": 58.1}}}, {"quantity": "the top's height over the separated reactants, with the site neutral, any molecule in the gas and any carrier at the band edge of monolayer MoS₂, in eV", "methods_and_checks": ["Plane-wave PAW DFT, with waves that fade out about a cutoff of 510 eV and end at 561, the one k-point (¼, ¼, ¼) and 0.01 eV of Gaussian smearing. A learned potential proposed each route, and r²SCAN and HSE06 each relaxed its ends and its elastic band, unless a member's note says otherwise. The other hybrids are single points on HSE06's path, and the other functionals on r²SCAN's. Each member has its own lowest route, so the partner atoms can differ, as well as what the series changes. A route has a start and an end. Each is this route's own local minimum, with the reactants or the products side by side, and their lowest form can lie well under it. A site alone was relaxed once from the clean stack's structure, with no search for lower forms. In this stack r²SCAN has rVV10 and HSE06 has D3(BJ), and the others have no dispersion. Against 10 measured activation energies of H₂'s reaction with dangling bonds and of the H's loss, with zero-point terms, HSE06 was 0.35 eV off on average (16% of their size). That missed our marks, but beat predicting no change between like cases. The others' mean misses were: HISS 0.36 eV (17%), r²SCAN 0.39 eV (18%). At the Si and Ge of a channel, its barriers counted from H₂ in the gas were on average 0.33 eV too low (21%), and its energies to free an H atom 0.48 eV too high (18%). Some of the measured barriers count from H₂ dissolved in the oxide, which could move that first error by 0.1 eV (6%) either way. Those are all in Si, SiGe, SiC or SiO₂, and no other material's, passivant's or step's energy was checked."], "members": [{"member": "H₂", "note": "The step is Si–Si + H₂ → Si–H + H–Si. In HSE06 and r²SCAN an atom over 5 Å away moves by over 0.4 Å between the ends, so the energies may include a change in the stack itself.", "HSE06": 2.55, "HISS": 2.85, "r²SCAN": 2.49, "RPBE": 2.89}, {"member": "H₂O", "note": "The step is Si–Si + H₂O → Si–OH + H–Si. In HSE06 and r²SCAN an atom over 5 Å away moves by over 0.4 Å between the ends, so the energies may include a change in the stack itself. In r²SCAN another route's start, with the reactants placed otherwise, lies 0.06 eV under this one's, so the barrier from there is that much higher. In r²SCAN another route's end, with the products placed otherwise, lies 0.06 eV under this one's, so the barrier from there is that much higher.", "HSE06": 1.63, "HISS": 2.06, "r²SCAN": 1.44, "RPBE": 2.22}, {"member": "an H atom", "note": "The step is Si–Si + a free H atom → Si• + H–Si, or a bridge of H. In HSE06 and r²SCAN an atom over 5 Å away moves by over 0.4 Å between the ends, so the energies may include a change in the stack itself. In HSE06 the start lies under 0.03 eV below the top, and so is hardly a minimum. In r²SCAN the start reacted as it relaxed, so it was relaxed again with Si80–H184 held apart, at about a learned potential's distance. It is no minimum, and energies that count from it depend on that distance. In r²SCAN the program warned that the band's barrier is doubtful. In r²SCAN no point of the path is higher than its start, which stands for the top.", "HSE06": 0.04, "HISS": 0.14, "LC-ωPBE": 0.14, "r²SCAN": -0.1, "RPBE": 0.27}], "agreement": {"margin": 0.05, "all methods": {"on_each_member's_sign": {"agree": 2, "disagree": 1}, "on_each_pair's_order": {"agree": 3, "disagree": 0}}, "HISS against HSE06": {"on_each_member's_sign": {"agree": 2, "disagree": 0, "too_close_to_tell": 1}, "on_each_pair's_order": {"agree": 3, "disagree": 0}, "mean_difference": 0.277, "mean_absolute_difference_as_percent_of_the_mean_size": 19.7, "mean_absolute_difference_in_changes_between_members_as_percent_of_their_mean_size": 13.1}, "r²SCAN against HSE06": {"on_each_member's_sign": {"agree": 2, "disagree": 0, "too_close_to_tell": 1}, "on_each_pair's_order": {"agree": 3, "disagree": 0}, "mean_difference": -0.13, "mean_absolute_difference_as_percent_of_the_mean_size": 9.2, "mean_absolute_difference_in_changes_between_members_as_percent_of_their_mean_size": 5.2}, "RPBE against HSE06": {"on_each_member's_sign": {"agree": 2, "disagree": 0, "too_close_to_tell": 1}, "on_each_pair's_order": {"agree": 3, "disagree": 0}, "mean_difference": 0.387, "mean_absolute_difference_as_percent_of_the_mean_size": 27.5, "mean_absolute_difference_in_changes_between_members_as_percent_of_their_mean_size": 14.3}}}]}